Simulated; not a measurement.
{"formula": "LaSc4Al5", "space_group": "P4/mmm", "property": "electric field gradients and quadrupole couplings", "method": {"name": "r²SCAN", "program": "dft", "known_error": "In our tests on 74 crystals, 83 quadrupole couplings of various elements lay typically 10% from the measured ones, and within 25% four times in five, though small ones can be far off."}, "notes": ["The gradients are for atoms at rest. Vzz is the tensor's principal value of largest size. A coupling is the size of eQVzz/h, for the isotope's tabulated quadrupole moment Q (Stone, IAEA, INDC(NDS)-0833, 2021). A site's number counts its element's sites in the structure's order."], "caution": "Some of these results are doubtful; see the notes after them.", "structure": {"cell": {"a": 3.453, "c": 17.39}, "sites": [["La", "1a", 0, 0, 0], ["Sc", "2g", 0, 0, 0.2179], ["Sc", "2g", 0, 0, 0.4063], ["Al", "1d", 0.5, 0.5, 0.5], ["Al", "2h", 0.5, 0.5, 0.1265], ["Al", "2h", 0.5, 0.5, 0.3122]], "relaxed_in": "r²SCAN", "starting_structure": "a calculated one from the Alexandria database"}, "values": {"sites": {"La": {"Vzz_1e21_V_per_m2": -10.5, "asymmetry": 0.0, "isotope": "139La", "quadrupole_coupling_size_MHz": 52.1, "highest_NQR_line_MHz": 11.2}, "Sc1": {"Vzz_1e21_V_per_m2": 0.51, "asymmetry": 0.0, "isotope": "45Sc", "quadrupole_coupling_size_MHz": 2.72, "highest_NQR_line_MHz": 0.583}, "Sc2": {"Vzz_1e21_V_per_m2": -0.26, "asymmetry": 0.0, "isotope": "45Sc", "quadrupole_coupling_size_MHz": 1.38, "highest_NQR_line_MHz": 0.297}, "Al1": {"Vzz_1e21_V_per_m2": -0.01}, "Al2": {"Vzz_1e21_V_per_m2": -0.62, "asymmetry": 0.0, "Vzz_axis": "along c (towards a neighbouring Al)", "isotope": "27Al", "quadrupole_coupling_size_MHz": 2.2, "highest_NQR_line_MHz": 0.659}, "Al3": {"Vzz_1e21_V_per_m2": 0.14, "asymmetry": 0.0, "Vzz_axis": "along c (towards a neighbouring Al)", "isotope": "27Al", "quadrupole_coupling_size_MHz": 0.484, "highest_NQR_line_MHz": 0.145}}}, "ground_state": {"method": "r²SCAN", "program": "dft", "energy_above_hull_meV_per_atom": 34, "magnetic_order": "none"}, "notes_on_the_results": {"notes": ["By Löwdin's projections, Al1's p orbital along the axis of Vzz holds 0.83 electrons, and the two across it 0.84 each on average; Al2's p orbital along the axis of Vzz holds 0.78 electrons, and the two across it 0.77 each on average; Al3's p orbital along the axis of Vzz holds 0.81 electrons, and the two across it 0.84 each on average. These counts move charge from anions to cations, so they compare only between sites with like neighbours, and to about 0.03 electron. In our tests an imbalance of under 0.2 electron followed the gradient poorly.", "At La, Sc1 and Sc2, a coarser mesh of k-points may change the gradient by up to a quarter, or by 0.04 × 10²¹ V/m² where it is small.", "At Al1 the asymmetry comes out as 0.00, with Vzz along c (towards a neighbouring Al), and 27Al's coupling and highest NQR line as 0.031 and 0.009 MHz. Only Vzz is given as a value, and it shows only that the gradient is near zero, since in a metal so small a one may be mostly the k-mesh's noise."]}, "run_times": {"this_property": ["r²SCAN single point with electric field gradients (10 atoms, 1,944 k-points): 11 s on 16 vCPUs (AMD EPYC).", "r²SCAN single point with electric field gradients (10 atoms, 900 k-points): 21 s on 4 vCPUs (AMD EPYC).", "r²SCAN single point (10 atoms, 392 k-points): 18 s on 4 vCPUs (AMD EPYC).", "Together these used 5.5 vCPU-minutes."]}}